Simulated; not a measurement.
{"series": "The midpoint of the slip by 1/3[1 -1 0 0] on (0 0 0 1) in hcp Co(1−x)Ru(x)", "what_changes": "the composition", "about": "These values are gathered from the members' own records, and the series may have further members that aren't given here. A pair of members is compared in the methods that have both. The methods disagree on it if two put it in opposite orders, each by more than any stated margin, and it's otherwise too close to tell if one is within that margin. Signs are counted likewise. A percentage is null where the mean size is within the margin. Agreement between methods doesn't show that they're right.", "quantities": [{"quantity": "the fault's energy, in mJ/m²", "methods_and_checks": ["The energy of slip hasn't been checked against measurements."], "members": [{"member": "x = 0"}, {"member": "x = 0.083"}, {"member": "x = 0.25"}]}]}